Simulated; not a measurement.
{"material": "amorphous SiO₂/largely crystalline HfO₂ with an oxide layer of 50% Po and 50% Zr", "family": "dipole layers between amorphous silica and largely crystalline hafnia", "design": {"dopant": "Zr", "codopant": "Po", "share": 50}, "added_cations_1e14_per_cm2": {"Po": 3.63, "Zr": 3.63}, "method": "Learned potentials made this structure. NEP89 quenched the two films, and PET-MAD relaxed them, and then, with every mass set to 25 u, melted the middle of the stack at 5000 K, held it at 3200 K for 4.5 ps, cooled it to 1400 K in 9 ps and then to 100 K, and relaxed it. r²SCAN at 500 eV (PAW, Γ point, dipole correction) then relaxed it for up to 12 steps, towards 0.12 eV/Å. Atoms tagged 0 stayed where the potentials put them, and those tagged 2 moved as one body. The undoped stacks' and crystalline oxides' values were calculated beforehand in the DFT code, with the same PAW files. A threshold shift is the vacuum step of a blank, which is the same stack with a layer of HfO₂, less this stack's.", "check_against_measurements": "This method missed its check: for six elements, differences between mean shifts were 0.32 V off, where 0.25 was allowed and predicting no change gives 0.44. That supports a large change's direction, and not its size. The other quantities are unchecked. No measured shift was compared for Po. No measured shift was compared for Zr.", "limits": "There is no silicon channel, gate metal or fixed charge, and the layer was put at the interface by hand. The potentials have no explicit long-range electrostatics. PET-MAD's energies favour large dipoles more than r²SCAN's do, so it probably exaggerates differences between layers. The slab's free faces can set its gap. The melt's height is fixed by an assumed volume for each oxide, which the added thickness mostly repeats.", "note": "This is one small glass. Its step scatters from glass to glass by 0.6 to 1.2 V, depending on the layer, so only the mean of many is a prediction. A state's shares are as the DFT code divides it among the atoms, and another division would give other shares.", "zero_of_the_shifts": "The blank only adds HfO₂ to HfO₂, which should shift nothing, yet its vacuum step lies 0.26 ± 0.05 V from that of the stack with no layer, for an unknown cause. So the zero of these shifts is unsure by about that much, and those from the blank were mostly more negative than the measured ones.", "threshold_shift_of_all_cells_V": {"mean": -0.656, "standard_error": 0.065, "cells": 125, "mean_from_the_stack_with_no_layer": -0.385}, "r2SCAN": {"vacuum_step_hafnia_less_silica_eV": -0.769, "slab_gap_eV": 2.639, "highest_filled_state_shares": {"O": 0.89, "Si": 0.01, "Hf": 0.02, "Zr": 0.01, "Po": 0.07}, "lowest_empty_state_shares": {"O": 0.45, "Si": 0.03, "Hf": 0.02, "Zr": 0.0, "Po": 0.49}, "threshold_shift_V": -0.751, "largest_force_left_eV_per_angstrom": 0.622, "dopants": {"Po": {"effective_coordination_number": 3.39, "oxygen_bond_angstrom": 2.055, "share_of_its_oxygens_on_Si": 0.43, "share_of_its_oxygens_on_Hf": 0.36}, "Zr": {"effective_coordination_number": 5.65, "oxygen_bond_angstrom": 2.093, "share_of_its_oxygens_on_Si": 0.13, "share_of_its_oxygens_on_Hf": 0.74}}, "Si_O_Si_bridges": 43, "oxygens_on_one_Si": 10, "O_O_bonds": 0}, "structure_from_the_learned_potentials": {"cell_angstrom": [10.5, 10.5, 30.0], "elements": "O Si O Si O O O Si O O Si Si O O Si Si O Si O Si O O O O O O Si O O Si Si O Si O O O O O O O O O Si O Si Si Si Si O O O O O O O O Si Si O O O O Si Si O O Si O O O O Si O O Hf O Hf O O O O O O O Hf Hf O Hf O O O O O O O O O O O Hf O Hf O O O Hf Hf O Hf O Hf O O O O Hf O O O O O Hf Hf Hf O Hf O Hf O O O O O Hf Hf O Hf Hf Hf O Hf O Hf O O O O O Zr Po O O O O O O O O O Po O Po Zr O Zr O Po Zr", "tags": "100110101110011100010110001110011100100000011001011110001000101100111110121121111111111222122111222222212111222122212121222111112221211222211122111111111111111111111111", "positions_angstrom": [[6.081, 1.445, 12.533], [8.084, 5.656, 6.84], [2.458, 1.23, 8.037], [1.124, 1.83, 12.349], [4.111, 6.234, 10.183], [4.621, 7.228, 5.746], [2.644, 3.155, 10.034], [8.967, 0.831, 7.425], [3.809, 7.396, 12.478], [5.568, 8.595, 10.87], [3.262, 3.506, 11.492], [7.81, 8.662, 7.042], [7.625, 8.585, 8.675], [8.27, 6.515, 10.991], [3.08, 6.398, 11.436], [6.615, 9.23, 9.794], [8.011, 5.58, 8.469], [2.859, 3.557, 6.008], [8.404, 7.239, 6.514], [1.597, 4.828, 15.717], [5.014, 1.647, 7.483], [0.524, 3.641, 15.275], [10.476, 3.018, 12.2], [6.356, 9.006, 6.41], [0.539, 3.223, 8.205], [4.599, 8.04, 8.209], [6.218, 2.639, 11.485], [9.476, 4.306, 10.197], [2.955, 4.959, 14.78], [5.016, 5.669, 6.16], [3.93, 6.607, 8.635], [7.774, 10.037, 10.605], [1.215, 7.373, 9.421], [2.753, 4.952, 11.992], [9.648, 1.973, 6.476], [4.716, 5.544, 7.738], [1.362, 0.995, 10.919], [10.43, 6.488, 9.193], [6.643, 5.344, 6.076], [5.637, 10.237, 8.999], [2.336, 6.854, 8.393], [2.965, 3.714, 7.619], [6.07, 1.26, 8.63], [9.012, 1.649, 10.725], [4.299, 8.846, 11.901], [10.417, 3.417, 6.686], [4.815, 8.59, 6.68], [8.116, 6.629, 12.656], [9.85, 0.458, 8.719], [10.257, 9.731, 11.188], [7.754, 8.132, 13.051], [4.877, 3.561, 11.668], [1.703, 7.088, 10.946], [3.967, 4.629, 5.413], [7.546, 1.38, 7.983], [0.984, 8.976, 9.285], [9.267, 0.148, 10.255], [3.644, 0.997, 6.895], [3.87, 9.921, 6.464], [9.304, 4.615, 6.456], [7.635, 3.432, 11.801], [1.226, 3.705, 5.704], [9.028, 5.788, 9.735], [9.161, 3.143, 11.238], [8.76, 9.914, 6.637], [3.258, 1.998, 5.648], [1.358, 9.866, 10.677], [4.932, 9.605, 13.196], [6.098, 2.203, 9.927], [9.521, 5.932, 13.242], [4.862, 4.563, 16.843], [2.073, 2.758, 8.571], [4.703, 5.079, 20.031], [3.286, 9.029, 22.766], [7.397, 1.299, 16.93], [8.475, 7.626, 20.831], [1.534, 7.915, 23.051], [1.628, 5.123, 20.174], [1.556, 10.428, 20.825], [5.045, 2.338, 20.947], [8.904, 8.341, 17.193], [6.876, 5.016, 18.829], [5.121, 10.338, 20.4], [10.312, 10.145, 18.961], [3.311, 1.211, 20.484], [3.27, 6.34, 20.504], [5.046, 7.581, 20.919], [10.285, 0.002, 24.154], [8.533, 4.1, 24.58], [5.032, 4.099, 24.587], [3.305, 7.734, 19.048], [8.536, 1.294, 24.529], [1.536, 9.354, 24.578], [6.683, 7.829, 18.971], [6.87, 2.389, 19.0], [7.148, 10.41, 18.468], [10.284, 9.03, 22.765], [8.533, 9.352, 24.58], [5.034, 6.542, 24.53], [3.286, 5.249, 24.156], [10.281, 1.252, 22.569], [3.286, 10.499, 24.157], [1.531, 6.544, 24.523], [8.517, 2.419, 20.923], [1.53, 1.295, 24.526], [10.244, 1.045, 20.468], [10.29, 6.146, 20.462], [10.165, 2.498, 19.022], [6.784, 0.0, 24.156], [3.287, 3.78, 22.765], [8.532, 2.664, 23.054], [8.501, 10.373, 20.693], [6.78, 3.781, 22.766], [3.286, 1.253, 22.574], [5.035, 9.351, 24.583], [8.507, 3.746, 19.032], [6.779, 6.503, 22.574], [1.394, 8.323, 17.264], [6.782, 9.031, 22.764], [3.119, 10.412, 18.846], [10.284, 6.502, 22.57], [8.533, 7.915, 23.054], [6.783, 5.249, 24.158], [4.973, 8.891, 19.043], [1.594, 2.438, 20.803], [8.559, 8.952, 19.077], [9.29, 0.998, 16.08], [3.444, 1.095, 17.13], [1.537, 4.102, 24.58], [3.285, 6.503, 22.572], [5.038, 1.294, 24.532], [7.094, 5.591, 13.492], [8.536, 6.541, 24.524], [1.423, 3.481, 18.803], [6.8, 6.34, 20.38], [10.285, 3.778, 22.765], [5.034, 7.913, 23.055], [1.536, 2.664, 23.052], [10.285, 5.25, 24.153], [8.055, 3.188, 17.005], [6.835, 1.036, 20.481], [3.189, 2.327, 15.478], [5.033, 2.663, 23.057], [6.783, 1.255, 22.572], [8.569, 5.105, 20.664], [3.412, 2.592, 18.851], [10.35, 7.597, 19.108], [4.366, 9.322, 16.987], [0.563, 1.534, 15.614], [8.642, 4.597, 14.581], [0.933, 6.301, 15.595], [1.53, 1.842, 17.393], [10.064, 5.103, 18.525], [5.31, 1.892, 17.085], [1.525, 7.626, 20.971], [6.611, 0.412, 15.25], [8.672, 5.876, 16.059], [2.603, 2.489, 12.555], [2.902, 9.489, 11.238], [4.535, 3.72, 15.061], [0.732, 0.989, 13.641], [6.936, 10.196, 13.405], [1.492, 9.017, 19.375], [2.247, 10.434, 15.759], [10.116, 6.84, 17.111], [2.006, 4.606, 17.268], [2.818, 8.514, 15.886], [5.29, 3.673, 18.601]]}, "structure_after_r2SCAN": {"cell_angstrom": [10.5, 10.5, 30.0], "elements": "O Si O Si O O O Si O O Si Si O O Si Si O Si O Si O O O O O O Si O O Si Si O Si O O O O O O O O O Si O Si Si Si Si O O O O O O O O Si Si O O O O Si Si O O Si O O O O Si O O Hf O Hf O O O O O O O Hf Hf O Hf O O O O O O O O O O O Hf O Hf O O O Hf Hf O Hf O Hf O O O O Hf O O O O O Hf Hf Hf O Hf O Hf O O O O O Hf Hf O Hf Hf Hf O Hf O Hf O O O O O Zr Po O O O O O O O O O Po O Po Zr O Zr O Po Zr", "tags": "100110101110011100010110001110011100100000011001011110001000101100111110121121111111111222122111222222212111222122212121222111112221211222211122111111111111111111111111", "positions_angstrom": [[6.094, 1.322, 12.327], [8.084, 5.656, 6.84], [2.458, 1.23, 8.037], [1.129, 1.811, 12.255], [4.115, 6.252, 10.187], [4.621, 7.228, 5.746], [2.666, 3.174, 10.018], [8.967, 0.831, 7.425], [3.789, 7.428, 12.463], [5.57, 8.66, 10.913], [3.267, 3.517, 11.492], [7.81, 8.662, 7.042], [7.625, 8.585, 8.675], [8.282, 6.493, 11.01], [3.069, 6.409, 11.438], [6.616, 9.228, 9.794], [8.011, 5.58, 8.469], [2.859, 3.557, 6.008], [8.404, 7.239, 6.514], [2.338, 4.909, 15.341], [5.014, 1.647, 7.483], [1.311, 3.649, 14.985], [10.45, 2.985, 12.176], [6.356, 9.006, 6.41], [0.539, 3.223, 8.205], [4.599, 8.04, 8.209], [6.198, 2.625, 11.422], [9.46, 4.286, 10.181], [3.74, 5.106, 14.456], [5.016, 5.669, 6.16], [3.93, 6.607, 8.635], [7.794, 10.006, 10.606], [1.214, 7.373, 9.418], [2.719, 4.957, 11.963], [9.648, 1.973, 6.476], [4.716, 5.544, 7.738], [1.34, 1.026, 10.784], [10.43, 6.488, 9.193], [6.643, 5.344, 6.076], [5.637, 10.237, 8.999], [2.336, 6.854, 8.393], [2.965, 3.714, 7.619], [6.07, 1.26, 8.63], [8.962, 1.633, 10.715], [4.264, 8.884, 11.905], [10.417, 3.417, 6.686], [4.815, 8.59, 6.68], [8.342, 6.617, 12.699], [9.85, 0.458, 8.719], [10.271, 9.75, 11.198], [7.751, 8.072, 13.066], [4.883, 3.562, 11.702], [1.711, 7.117, 10.936], [3.967, 4.629, 5.413], [7.546, 1.38, 7.983], [0.984, 8.976, 9.285], [9.278, 0.146, 10.249], [3.644, 0.997, 6.895], [3.87, 9.921, 6.464], [9.304, 4.615, 6.456], [7.601, 3.416, 11.781], [1.226, 3.705, 5.704], [9.03, 5.788, 9.746], [9.126, 3.129, 11.225], [8.76, 9.914, 6.637], [3.258, 1.998, 5.648], [1.355, 9.884, 10.649], [4.863, 9.613, 13.24], [6.057, 2.276, 9.853], [9.849, 6.204, 13.118], [5.616, 4.732, 16.662], [2.073, 2.758, 8.571], [5.651, 5.311, 19.728], [4.163, 9.221, 22.373], [8.108, 1.445, 16.586], [9.351, 7.815, 20.431], [2.411, 8.107, 22.658], [2.553, 5.334, 19.814], [2.432, 10.608, 20.408], [5.975, 2.562, 20.478], [9.76, 8.532, 16.816], [7.766, 5.086, 18.531], [5.931, 10.53, 20.089], [11.18, 10.269, 18.605], [4.148, 1.398, 20.092], [4.181, 6.574, 20.104], [5.928, 7.818, 20.528], [11.162, 0.194, 23.761], [9.41, 4.291, 24.187], [5.909, 4.29, 24.195], [4.221, 7.945, 18.623], [9.413, 1.485, 24.136], [2.413, 9.545, 24.185], [7.532, 7.919, 18.571], [7.926, 2.486, 18.552], [7.755, 10.448, 18.141], [11.16, 9.221, 22.372], [9.41, 9.543, 24.187], [5.911, 6.734, 24.138], [4.162, 5.441, 23.763], [11.158, 1.444, 22.177], [4.163, 10.69, 23.764], [2.408, 6.735, 24.13], [9.383, 2.641, 20.554], [2.407, 1.486, 24.134], [11.128, 1.198, 20.076], [11.206, 6.344, 20.111], [10.996, 2.632, 18.622], [7.661, 0.192, 23.764], [4.164, 3.971, 22.372], [9.409, 2.855, 22.661], [9.34, 10.581, 20.258], [7.657, 3.972, 22.374], [4.163, 1.444, 22.181], [5.912, 9.542, 24.191], [9.403, 3.93, 18.904], [7.656, 6.695, 22.182], [2.241, 8.443, 16.867], [7.659, 9.223, 22.371], [4.0, 10.591, 18.456], [11.161, 6.693, 22.177], [9.41, 8.106, 22.661], [7.66, 5.44, 23.765], [5.902, 9.148, 18.637], [2.403, 2.619, 20.437], [9.395, 9.098, 18.708], [10.062, 1.06, 16.186], [4.233, 1.314, 16.758], [2.414, 4.293, 24.187], [4.162, 6.694, 22.18], [5.914, 1.485, 24.14], [7.536, 5.482, 13.65], [9.412, 6.732, 24.131], [2.228, 3.71, 18.451], [7.605, 6.496, 20.009], [11.162, 3.969, 22.372], [5.911, 8.104, 22.662], [2.413, 2.855, 22.66], [11.162, 5.441, 23.76], [8.51, 3.39, 16.239], [7.653, 1.184, 20.1], [4.256, 2.455, 15.056], [5.91, 2.854, 22.664], [7.66, 1.446, 22.18], [9.461, 5.292, 20.379], [4.199, 2.822, 18.539], [11.204, 7.741, 18.723], [5.189, 9.568, 16.49], [1.227, 1.564, 15.436], [9.328, 4.668, 14.588], [1.555, 6.312, 15.137], [2.375, 2.066, 17.038], [10.972, 5.194, 18.258], [6.074, 2.009, 16.996], [2.404, 7.824, 20.563], [7.376, 0.644, 14.883], [9.383, 5.999, 15.999], [2.597, 2.465, 12.496], [2.881, 9.533, 11.236], [5.407, 4.045, 14.808], [0.831, 0.899, 13.517], [6.998, 10.117, 13.204], [2.378, 9.174, 18.955], [2.917, 10.64, 15.42], [10.958, 7.011, 16.745], [2.79, 4.802, 16.887], [3.613, 8.769, 15.456], [6.177, 3.746, 18.328]]}, "run_times": ["melt and quench of 2 cells with the learned potential PET-MAD, 64 runs (168 atoms): 2,238 to 5,325 s each on 4 vCPUs (AMD EPYC, Intel Xeon).", "r²SCAN relaxation, 127 runs (168 atoms): 553 to 5,381 s each on 16 vCPUs (AMD EPYC, Intel Xeon).", "HSE06 single point, 4 runs (168 atoms): 785 to 1,457 s each on 16 vCPUs (AMD EPYC, Intel Xeon)."]}